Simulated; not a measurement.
{"formula": "SrFeSbO5", "space_group": "C2/c", "property": "magnetic ordering temperature, exchange couplings and magnons", "method": {"name": "r²SCAN+U (U = 2.5 eV on Fe) fit to collinear orders' energies, with a classical Monte Carlo", "program": "The DFT code and UppASD 6.0.2", "known_error": "On oxides and fluorides with a U it was mostly too low, and came within a quarter of the measured ordering temperature for 7 of 9 in our first test but only 1 of 11 in a second, where it gave 0.1 to 2 times the measured one, and it was far too high for a ferromagnetic iodide."}, "notes": ["The couplings are from the energies of collinear orders, with the relaxed crystal held. 19 runs were made, in cells of up to 32 atoms. The k-meshes have 24 to 45 points.", "The magnons are from linear spin-wave theory without anisotropy.", "The Curie–Weiss temperature is much rougher than an ordering temperature, and can have the wrong sign where couplings compete.", "A coupling's neighbours are the number of such pairs that an atom of its first site has, on average.", "With the same couplings, quantum spins S would have mean-field and Curie–Weiss temperatures (S + 1)/S times as large as these classical ones.", "With a U the couplings and magnons may still be too strong. Classical spins order too low, which can hide that in the temperature.", "The values leave out spin–orbit coupling.", "The remaining notes are on the crystal's structure and ground state.", "In our tests on oxides, the gap in r²SCAN with a U missed measured ones by 0.5 eV on average, and was about as often too wide as too narrow.", "r²SCAN+U can choose the wrong magnetic order, or give one to a crystal that really has none."], "structure": {"cell": {"a": 6.887, "b": 9.395, "c": 7.4, "beta": 113.45}, "sites": [["Sr", "4e", 0, 0.3328, 0.25], ["Fe", "4e", 0, 0.6869, 0.25], ["Sb", "4a", 0, 0, 0], ["O", "4e", 0, 0.0696, 0.25], ["O", "8f", 0.0979, 0.1963, 0.5974], ["O", "8f", 0.1994, 0.4416, 0.9185]], "relaxed_in": "r²SCAN+U (U = 2.5 eV on Fe)", "starting_structure": "a calculated one from the Alexandria database"}, "values": {"neel_temperature_K": 50, "mean_field_temperature_K": 67, "curie_weiss_temperature_K": -73, "model_keeps_the_order": true, "magnon_bandwidth_meV": 7.5, "fastest_magnon_speed_km_per_s": 4.6, "slowest_magnon_speed_km_per_s": 2.2, "mean_spins_with_what_they_induce_μB": {"Fe": 5.0}, "chief_couplings": [{"pair": "Fe–Fe", "distance_Å": 4.1, "neighbours": 2, "spins": "opposed", "J_meV": -1.83}, {"pair": "Fe–Fe", "distance_Å": 5.1, "neighbours": 2, "spins": "parallel", "J_meV": 0.02}, {"pair": "Fe–Fe", "distance_Å": 5.82, "neighbours": 4, "spins": "opposed", "J_meV": -3.17}, {"pair": "Fe–Fe", "distance_Å": 6.09, "neighbours": 2, "spins": "opposed", "J_meV": -0.33}, {"pair": "Fe–Fe", "distance_Å": 6.89, "neighbours": 2, "spins": "parallel", "J_meV": -0.36}, {"pair": "Fe–Fe", "distance_Å": 6.95, "neighbours": 2, "spins": "parallel", "J_meV": 0.26}, {"pair": "Fe–Fe", "distance_Å": 7.4, "neighbours": 2, "spins": "parallel", "J_meV": -0.22}, {"pair": "Fe–Fe", "distance_Å": 7.85, "neighbours": 2, "spins": "parallel", "J_meV": -0.12}, {"pair": "Fe–Fe", "distance_Å": 8.27, "neighbours": 4, "spins": "opposed", "J_meV": -0.3}]}, "ground_state": {"method": "r²SCAN+U", "program": "dft", "energy_above_hull_meV_per_atom": 18, "magnetic_order": "antiferromagnetic"}, "notes_on_the_results": {"notes": ["They are fitted to E = −Σ J e·e over pairs of unit vectors, so a positive J favours parallel spins. There are 9 couplings, out to 8.3 Å, which take in those of longer bonds. The fit has no separate term for one bond within that reach. The fit misses the energies by 0.01 meV per spin, where those energies span 18 meV per spin.", "All of one atom's couplings add up to: Fe +17.3 meV. In such a sum each counts as positive where it favours this order. In the model, parallel spins lie 18 meV per spin above this order, with the structure held.", "In the model this order is stable against every small turn, so no spiral, canting or other order lies lower."]}, "run_times": {"this_property": ["r²SCAN+U single point, 17 runs (32 atoms, 24 k-points, spin-polarised): 10 to 41 s each on 16 vCPUs (AMD EPYC), summing to 4.7 min.", "r²SCAN+U single point, 2 runs (16 atoms, 45 k-points, spin-polarised): 20 to 28 s each on 4 vCPUs (AMD EPYC).", "UppASD, classical Heisenberg Monte Carlo temperature scan with the model's ground state and spin waves (4 spins and 44 couplings per cell, supercells of some thousands of spins): 21 s on 16 vCPUs (AMD EPYC).", "Together these used 84 vCPU-minutes."]}}